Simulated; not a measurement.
{"series": "on α-cristobalite SiO₂(101) with 4.9 single silanols per nm²: first Hf(C₅H₅)₂L₂ binds at O–H and loses L as HL; and in this step H₂O replaces the grafted group's L with OH, releasing HL", "what_changes": "the ligand L", "about": "These values are gathered from the members' own records, and the series may have further members that aren't given here. A pair of members is compared in the methods that have both. The methods disagree on it if two put it in opposite orders, each by more than any stated margin, and it's otherwise too close to tell if one is within that margin. Signs are counted likewise. A percentage is null where the mean size is within the margin. Agreement between methods doesn't show that they're right.", "quantities": [{"quantity": "the adsorption energy, in eV", "methods_and_checks": ["Plane-wave PAW DFT on slabs in the DFT code, with no zero-point terms. A learned potential proposed the structures, r²SCAN+rVV10 converged them, and any other method is a single point on those. This sort of step missed our check against measurements. Against 4 measured apparent activation energies, of silanes with silica's OH and of water with Al–CH₃, with zero-point terms added, r²SCAN+rVV10 was off by 0.27 eV on average (31% of their mean size), and too low in 2. On the same structures the error was 0.26 eV (30%) in HSE06-D3(BJ), 0.28 eV (33%) in rev-vdW-DF2, 0.48 eV (56%) in RPBE. Of 5 differences over 0.3 eV between those cases, r²SCAN+rVV10 had the right sign in 3, and was off by 0.45 eV (55%) on average. One reference was measured in supercritical CO₂, and one is our slope through two measured rates. No barrier of a metal precursor, or on a nitride, was checked. As a rough test of energies, one molecule's ligand exchanges in r²SCAN+rVV10 released this share of a whole cycle's measured heat, which includes the film's condensation: 72% for Al₂O₃. RPBE has no dispersion term, so can put a state that dispersion binds, as it does a large adsorbed molecule, far too high. The methods' agreement is therefore also counted without it."], "members": [{"member": "Cl", "note": "Its own record lists a doubt.", "r²SCAN+rVV10": -0.71, "HSE06-D3(BJ)": -0.71, "rev-vdW-DF2": -0.68, "RPBE": -0.3, "ωB97M-V": -0.64}, {"member": "Me", "note": "Its own record lists a doubt.", "r²SCAN+rVV10": -0.69, "HSE06-D3(BJ)": -0.67, "rev-vdW-DF2": -0.65, "RPBE": -0.32, "ωB97M-V": -0.6}], "agreement": {"margin": 0.03, "all methods but RPBE": {"on_each_member's_sign": {"agree": 2, "disagree": 0}, "on_each_pair's_order": {"agree": 0, "disagree": 0, "too_close_to_tell": 1}}, "all methods": {"on_each_member's_sign": {"agree": 2, "disagree": 0}, "on_each_pair's_order": {"agree": 0, "disagree": 0, "too_close_to_tell": 1}}, "HSE06-D3(BJ) against r²SCAN+rVV10": {"on_each_member's_sign": {"agree": 2, "disagree": 0}, "on_each_pair's_order": {"agree": 0, "disagree": 0, "too_close_to_tell": 1}, "mean_difference": 0.01, "mean_absolute_difference_as_percent_of_the_mean_size": 1.4, "mean_absolute_difference_in_changes_between_members_as_percent_of_their_mean_size": null}, "rev-vdW-DF2 against r²SCAN+rVV10": {"on_each_member's_sign": {"agree": 2, "disagree": 0}, "on_each_pair's_order": {"agree": 0, "disagree": 0, "too_close_to_tell": 1}, "mean_difference": 0.035, "mean_absolute_difference_as_percent_of_the_mean_size": 5.0, "mean_absolute_difference_in_changes_between_members_as_percent_of_their_mean_size": null}, "ωB97M-V against r²SCAN+rVV10": {"on_each_member's_sign": {"agree": 2, "disagree": 0}, "on_each_pair's_order": {"agree": 0, "disagree": 0, "too_close_to_tell": 1}, "mean_difference": 0.08, "mean_absolute_difference_as_percent_of_the_mean_size": 11.4, "mean_absolute_difference_in_changes_between_members_as_percent_of_their_mean_size": null}, "RPBE against r²SCAN+rVV10": {"on_each_member's_sign": {"agree": 2, "disagree": 0}, "on_each_pair's_order": {"agree": 0, "disagree": 0, "too_close_to_tell": 1}, "mean_difference": 0.39, "mean_absolute_difference_as_percent_of_the_mean_size": 55.7, "mean_absolute_difference_in_changes_between_members_as_percent_of_their_mean_size": null}}}, {"quantity": "the reaction energy, in eV", "methods_and_checks": ["Plane-wave PAW DFT on slabs in the DFT code, with no zero-point terms. A learned potential proposed the structures, r²SCAN+rVV10 converged them, and any other method is a single point on those. This sort of step missed our check against measurements. Against 4 measured apparent activation energies, of silanes with silica's OH and of water with Al–CH₃, with zero-point terms added, r²SCAN+rVV10 was off by 0.27 eV on average (31% of their mean size), and too low in 2. On the same structures the error was 0.26 eV (30%) in HSE06-D3(BJ), 0.28 eV (33%) in rev-vdW-DF2, 0.48 eV (56%) in RPBE. Of 5 differences over 0.3 eV between those cases, r²SCAN+rVV10 had the right sign in 3, and was off by 0.45 eV (55%) on average. One reference was measured in supercritical CO₂, and one is our slope through two measured rates. No barrier of a metal precursor, or on a nitride, was checked. As a rough test of energies, one molecule's ligand exchanges in r²SCAN+rVV10 released this share of a whole cycle's measured heat, which includes the film's condensation: 72% for Al₂O₃. RPBE has no dispersion term, so can put a state that dispersion binds, as it does a large adsorbed molecule, far too high. The methods' agreement is therefore also counted without it."], "members": [{"member": "Cl", "note": "Its own record lists a doubt.", "r²SCAN+rVV10": 0.5, "HSE06-D3(BJ)": 0.63, "rev-vdW-DF2": 0.48, "RPBE": 0.53, "ωB97M-V": 0.55}, {"member": "Me", "note": "Its own record lists a doubt.", "r²SCAN+rVV10": -1.8, "HSE06-D3(BJ)": -1.68, "rev-vdW-DF2": -1.74, "RPBE": -1.76, "ωB97M-V": -1.69}], "agreement": {"margin": 0.03, "all methods but RPBE": {"on_each_member's_sign": {"agree": 2, "disagree": 0}, "on_each_pair's_order": {"agree": 1, "disagree": 0}}, "all methods": {"on_each_member's_sign": {"agree": 2, "disagree": 0}, "on_each_pair's_order": {"agree": 1, "disagree": 0}}, "HSE06-D3(BJ) against r²SCAN+rVV10": {"on_each_member's_sign": {"agree": 2, "disagree": 0}, "on_each_pair's_order": {"agree": 1, "disagree": 0}, "mean_difference": 0.125, "mean_absolute_difference_as_percent_of_the_mean_size": 10.9, "mean_absolute_difference_in_changes_between_members_as_percent_of_their_mean_size": 0.4}, "rev-vdW-DF2 against r²SCAN+rVV10": {"on_each_member's_sign": {"agree": 2, "disagree": 0}, "on_each_pair's_order": {"agree": 1, "disagree": 0}, "mean_difference": 0.02, "mean_absolute_difference_as_percent_of_the_mean_size": 3.5, "mean_absolute_difference_in_changes_between_members_as_percent_of_their_mean_size": 3.5}, "ωB97M-V against r²SCAN+rVV10": {"on_each_member's_sign": {"agree": 2, "disagree": 0}, "on_each_pair's_order": {"agree": 1, "disagree": 0}, "mean_difference": 0.08, "mean_absolute_difference_as_percent_of_the_mean_size": 7.0, "mean_absolute_difference_in_changes_between_members_as_percent_of_their_mean_size": 2.6}, "RPBE against r²SCAN+rVV10": {"on_each_member's_sign": {"agree": 2, "disagree": 0}, "on_each_pair's_order": {"agree": 1, "disagree": 0}, "mean_difference": 0.035, "mean_absolute_difference_as_percent_of_the_mean_size": 3.0, "mean_absolute_difference_in_changes_between_members_as_percent_of_their_mean_size": 0.4}}}]}